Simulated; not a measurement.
{"formula": "CdIn4As4Se", "space_group": "R3m", "property": "point defect", "of": {"defect": "Sn on In's site", "site": ["In", "3a", 0, 0, 0.3986]}, "method": {"name": "HSE06 supercell at one k-point, with the atoms held where r²SCAN+rVV10 left them after a search in PBEsol, and corrected for its size", "program": "VASP 6.6.1, with our DFT code for the band gap and the permittivities, and pydefect 0.10.1 for the correction"}, "notes": ["A shallow level's depth isn't the hybrid's own, since the model takes its mass and permittivity from the study in r²SCAN."], "caution": "Some of these results are doubtful; see the notes after them.", "structure": {"cell": {"a": 4.299, "c": 52.852}, "sites": [["Cd", "3a", 0, 0, 0], ["In", "3a", 0, 0, 0.1983], ["In", "3a", 0, 0, 0.3986], ["In", "3a", 0, 0, 0.5978], ["In", "3a", 0, 0, 0.7984], ["As", "3a", 0, 0, 0.049], ["As", "3a", 0, 0, 0.2484], ["As", "3a", 0, 0, 0.4488], ["As", "3a", 0, 0, 0.8486], ["Se", "3a", 0, 0, 0.6474]], "relaxed_in": "r²SCAN+rVV10", "starting_structure": "a calculated one, made by putting other elements into a structure from the Materials Project or the Crystallography Open Database and relaxing it with the learned potential PET-OMat"}, "values": {"host_band_gap_eV": 0.43, "stable_charges": [1, 0], "transition_levels": [{"charges": "+1/0", "above_valence_band_eV": 0.43, "below_conduction_band_eV": 0.0, "kind": "shallow donor"}]}, "ground_state": {"method": "r²SCAN+rVV10", "program": "our DFT code", "energy_above_hull_meV_per_atom": 8, "magnetic_order": "none"}, "notes_on_the_results": {"notes": ["Charges from +1 to −1 were calculated, in a supercell of 70 atoms whose images lie 11.4 Å apart. There, at one mean-value k-point, away from Γ, VASP relaxed 13 defect structures with PBEsol, and then, with r²SCAN+rVV10, the best at each charge that the defect held. A relaxation stops, often at its first step in the second functional, once it is predicted to gain under 4 meV more in the first or 8 meV in the second, and that gain is counted. One that runs out of steps may have up to 50 meV left. The size correction (after Kumagai and Oba) uses a static permittivity of 12.9 to 13.0 by axis, from our DFT code's perturbation theory with r²SCAN. That functional gives this crystal a direct gap of only 0.16 eV, so the permittivity is a rough one, from a coarse k-mesh that avoids the points of high symmetry. Of three sites it is on the one that is lowest at a charge of +1, by 0.32 and 0.51 eV in PBEsol. Its other charges were started only there, and on another site its levels may differ. Of the four sites that In has, only three were calculated.", "VASP then ran HSE06 on two of the defect's structures and on the perfect cell, with the atoms held. Those are the states that were stable in r²SCAN or might become so, and the hybrid hasn't tested any other charge. The valence-band top is the perfect cell's highest level, moved by r²SCAN's step from its k-point to the true top, and the gap of 0.4 eV is HSE06's by our DFT code.", "As the Fermi level rises through the gap, the defect's charge goes from +1 to 0. (+1/0) is shallow: no deeper state of its electron was found, and a hydrogen-like model with a calculated band mass of 0.054 free-electron masses binds it by under 0.01 eV. No negative state was found to be stable in the gap.", "Counting from the valence-band top, the study from r²SCAN+rVV10's energies, in the same gap, has (+1/0) shallow, under 0.01 eV from the conduction-band bottom by a hydrogen-like model.", "At a charge of +1, it has 4 As at 2.61 to 2.64 Å, where In had 4 As at 2.63 Å.", "In HSE06 some of the charge is in a band at a charge of 0, so that state is left out.", "At a charge of −1 the extra electrons spread widely from each of the search's usual starting structures that settled in PBEsol, whose conduction band lies too low. So four distorted starting structures were relaxed again at a k-point where that band lies 0.36 eV higher. The lowest structure that kept those electrons localised was relaxed in r²SCAN+rVV10 at the usual k-point, and kept them there too.", "These further numbers aren't settled. A state at a charge of 0 isn't counted, since some of the charge is in a band. If it is counted, then by HSE06's own states, at +1 and 0, (+1/0) lies 1.15 eV inside the conduction band. The energy of so spread an electron depends on the cell. At its one k-point, the perfect crystal's lowest empty level lies 1.43 eV above the conduction-band bottom, and the electron gains up to 0.07 eV by exchange with itself.", "With so narrow a gap in r²SCAN the bands are far from parabolic, so the band mass is rough, and so is a shallow level's depth. Only the nearest neighbours are listed, so longer bonds may be left out.", "The remaining notes are on the crystal's structure and ground state.", "In r²SCAN+rVV10, a gap as narrow as this crystal's is often half the real one, or less."], "on_the_method": {"known_error": "Twenty donors' levels were 0.13 eV from measured ones on average, but the eight deeper than 0.1 eV were 0.3 off and the worst 1.2."}}, "run_times": {"this_property": ["Our DFT code, r²SCAN single point, 2 runs (10 atoms): 9 s (49 k-points) and 22 s (169 k-points) on 4 vCPUs (AMD EPYC).", "Our DFT code, r²SCAN single point with band energies, 3 runs (10 atoms, 100 k-points): from 14 s (bands at 8 k-points) to 24 s (bands at 55 k-points) on 4 vCPUs (AMD EPYC), summing to 55 s.", "Our DFT code, HSE06 single point (10 atoms, 64 k-points): 96 s on 16 vCPUs (Intel Xeon).", "Our DFT code, HSE06 single point with band energies (10 atoms, 64 k-points, bands at 3 k-points): 1.9 min on 16 vCPUs (Intel Xeon 6975P-C).", "Our DFT code, r²SCAN single point with band energies (10 atoms, 100 k-points, bands at 4 k-points): 31 s on 4 vCPUs (Intel Xeon Platinum 8124M).", "Our DFT code, r²SCAN DFPT permittivity and Born charges with their ground state (10 atoms, 25 k-points): 6.9 min on 4 vCPUs (AMD EPYC).", "Our DFT code, r²SCAN DFPT Γ-point phonons with their ground state (10 atoms, 25 k-points): 43 min on 4 vCPUs (Intel Xeon Platinum 8488C).", "pydefect, finite-size charge corrections, 14 runs: 2 to 3 s each on 4 vCPUs, summing to 34 s.", "Its runs, timed or not, include those on the perfect crystal, and the semilocal search for the defect's structures."]}}